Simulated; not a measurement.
{"formula": "MgTeO4", "space_group": "P2/c", "property": "point defect", "of": {"defect": "Sb on Te's site"}, "method": {"name": "HSE06 supercell at one k-point, with the atoms held where r²SCAN left them after a search in PBEsol, and corrected for its size", "program": "VASP 6.6.1, with our DFT code for the band gap and the permittivities, and pydefect 0.10.1 for the correction", "known_error": "Only two deep acceptors' levels were checked, which were 0.06 and 0.13 eV deeper than measured; it binds localised holes less deeply than our study in r²SCAN, by up to 2 eV in the widest gaps."}, "notes": ["Charges from +1 to −1 were calculated, in a supercell of 96 atoms whose images lie 10.9 Å apart. There, at one mean-value k-point, away from Γ, VASP relaxed eleven defect structures with PBEsol, and then, with r²SCAN, the best at each charge that the defect held. A relaxation stops, often at its first step in the second functional, once it is predicted to gain under 4 meV more in the first or 8 meV in the second, and that gain is counted. One that runs out of steps may have up to 50 meV left. The size correction (after Kumagai and Oba) uses a static permittivity of 8.5 to 11.0 by axis.", "VASP then ran HSE06 on three of the defect's structures and on the perfect cell, with the atoms held. Those are the states that were stable in r²SCAN or might become so, and the hybrid hasn't tested any other charge. The valence-band top is the perfect cell's highest level, moved by r²SCAN's step from its k-point to the true top, and the gap of 3.6 eV is HSE06's by our DFT code. These values leave out spin–orbit coupling, which hardly changes the ground state's gap.", "The remaining notes are on the crystal's structure and ground state.", "The gap in r²SCAN is typically 20 to 30% too narrow, by our tests."], "caution": "Some of these results are doubtful; see the notes after them.", "values": {"stable_charges": null, "transition_levels": null}, "structure": {"cell": {"a": 4.689, "b": 5.599, "c": 5.038, "beta": 93.11}, "sites": [["Mg", "2e", 0, 0.1525, 0.25], ["Te", "2f", 0.5, 0.6662, 0.25], ["O", "4g", 0.24, 0.1229, 0.5949], ["O", "4g", 0.2818, 0.395, 0.0665]], "relaxed_in": "r²SCAN", "starting_structure": "a calculated one from the Materials Project"}, "ground_state": {"method": "r²SCAN", "program": "our DFT code", "energy_above_hull_meV_per_atom": 0, "magnetic_order": "none"}, "notes_on_the_results": {"notes": ["Its levels in HSE06 aren't settled, since not every run finished soundly.", "Counting from the valence-band top, the study from r²SCAN's energies, in the same gap, has (0/−1) at 1.67 eV. That study's energy at a charge of 0 isn't plain r²SCAN's, whose self-interaction tends to spread a carrier. The trapped hole's energy is taken from its orbital, as calculated in the same structure without that carrier.", "These further numbers aren't settled. By HSE06's own states, at 0 and −1, (0/−1) lies 1.17 eV above the valence-band top."]}, "run_times": {"this_property": ["Our DFT code, r²SCAN single point (12 atoms, 72 k-points): 8 s on 4 vCPUs (Intel Xeon Platinum 8488C).", "Our DFT code, HSE06 single point with band energies (12 atoms, 72 k-points, bands at 1 k-point): 50 s on 16 vCPUs (Intel Xeon).", "Our DFT code, r²SCAN single point with band energies (12 atoms, 160 k-points, bands at 4 k-points): 12 s on 4 vCPUs (Intel Xeon).", "Our DFT code, r²SCAN DFPT Γ-point phonons, permittivity and Born charges with their ground state (12 atoms, 108 k-points, further k-points of its own for the field's response): 76 s on 4 vCPUs (AMD EPYC).", "pydefect, finite-size charge corrections, 19 runs: 2 to 3 s each on 4 vCPUs, summing to 43 s.", "Its runs, timed or not, include those on the perfect crystal, and the semilocal search for the defect's structures."]}}